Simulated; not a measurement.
{"formula": "Tl3Ce2BiSe6", "space_group": "C2/m", "property": "Bader charges", "method": {"name": "r²SCAN+rVV10, with Bader's analysis of the density", "program": "our DFT code", "known_error": "In our tests on over 100 crystals, our DFT code's and VASP's mean charges of an element differed by 0.01 e in the median, and by about 0.3 e at most, in perchlorates, where our DFT code's match a calculation with all the electrons."}, "notes": ["A Bader charge is not an oxidation state: in a salt it's usually smaller, and in an alloy it also counts how the atoms share the space.", "Our own script averages the atoms' charges, and gives any maximum of the density on a bond between two like atoms of a non-metal or metalloid to those atoms.", "The values leave out spin–orbit coupling.", "The remaining notes are on the crystal's structure and ground state.", "r²SCAN leaves the 4f electron of trivalent Ce at the Fermi level, which can make an insulator a metal. A partly filled 4f shell has several states in r²SCAN, and a calculation can end in one that is up to 0.1 eV per atom above the lowest.", "The ground state's two gaps alone don't show whether spin–orbit coupling has inverted the bands.", "Beside the open 4f shell of trivalent Ce, Eu or Yb, the gap in r²SCAN+rVV10 usually opens at the 4f levels, and was 4 to 8 times too narrow in our tests on five oxides.", "With spin–orbit coupling a gap in r²SCAN+rVV10 is usually too narrow, unless the bands are inverted, so it needn't be nearer the real one than the gap without.", "r²SCAN+rVV10 can choose the wrong magnetic order, or give one to a crystal that really has none."], "caution": "The crystal's structure or ground state is in some doubt; see the notes after the results.", "structure": {"cell": {"a": 7.458, "b": 12.921, "c": 7.995, "beta": 108.11}, "sites": [["Tl", "2a", 0, 0, 0], ["Tl", "4g", 0, 0.3315, 0], ["Ce", "4h", 0, 0.1664, 0.5], ["Bi", "2d", 0, 0.5, 0.5], ["Se", "4i", 0.2407, 0, 0.7167], ["Se", "8j", 0.2369, 0.3343, 0.7138]], "relaxed_in": "r²SCAN+rVV10", "starting_structure": "a calculated one from the Alexandria database"}, "values": {"mean_charges_e": {"Tl": 0.56, "Ce": 1.79, "Bi": 1.16, "Se": -1.07}, "mean_basin_volumes_Å3": {"Tl": 31.3, "Ce": 21.5, "Bi": 24.1, "Se": 34.2}}, "ground_state": {"method": "r²SCAN+rVV10", "program": "our DFT code", "energy_above_hull_meV_per_atom": 3, "magnetic_order": "antiferromagnetic", "kind_of_order_is_decided_in_this_method": false}, "notes_on_the_results": {"notes": ["The remaining notes are on the crystal's structure and ground state.", "The magnetic order is undecided, since the lowest states are too close to rank with confidence.", "The gap depends on the order: in r²SCAN+rVV10 and on the same k-points, another state, with a net moment of 2.0 μB per formula unit, has a gap that is 0.08 eV narrower."]}, "run_times": {"this_property": ["Our DFT code, r²SCAN+rVV10 single point with Bader charges (12 atoms, 108 k-points, spin-polarised): 2.9 min on 16 vCPUs (Intel Xeon)."]}}